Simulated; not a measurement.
{"formula": "Sc4C2F", "space_group": "R-3m", "property": "orbital make-up of the electronic states", "method": {"name": "r²SCAN, with Löwdin's projections of the states", "program": "our DFT code", "known_error": "In our tests on 61 crystals, our DFT code and VASP agreed within 0.05 eV on a centre and 1 point on a share nine times in ten, but another choice of orbitals often changes a share by 10 to 60% of itself, and typically moves a centre by 0.1 eV, or by 0.3 for an early metal's d and 0.7 for a metal's p."}, "notes": ["Our DFT code projects the states on free atoms' orbitals, made orthogonal by Löwdin's method, and our own script averages over energy, so counts and shares are approximate.", "A shell's centre is the mean energy of the middle 80% of its filled states, over all its element's atoms, and its marks are the means around their 10% and 90% points. Its count includes its share of the bonds, so a formally empty shell has one too.", "What a shell has below the lowest energy that is counted, as in the 2s bands of N, O and F, is left out, so its count can be short.", "Energies are from the Fermi level, and states are counted down to −12 eV. A shell may have gaps between its marks, so its centre is a mean and needn't be a level. Weight in a distant band can pull a mark far out, and the centre too.", "Densities of states are of both spins, and are converged to about 5%, except beside narrow peaks and in dips. Those at the Fermi level are averaged over about 0.1 eV, so beside a steep edge they take in its tail.", "The rest of the states lies in shells that aren't named, such as most elements' outer s, or in no orbital, as between the atoms. Most metals' empty p shells aren't projected on, so their neighbours' counts and shares take in part of that weight.", "The d shell of Sc is wide enough to take in part of the neighbours' states, so its weight in the filled states and at the Fermi level can be too high."], "caution": "The crystal's structure or ground state is in some doubt; see the notes after the results.", "values": {"filled_shells": {"Sc 3d": {"electrons_per_atom": 1.7, "centre_eV": -2.49, "lower_mark_eV": -8.1, "upper_mark_eV": -0.4}, "C 2p": {"electrons_per_atom": 3.5, "centre_eV": -2.67, "lower_mark_eV": -3.8, "upper_mark_eV": -1.9}, "F 2p": {"electrons_per_atom": 5.6, "centre_eV": -9.07, "lower_mark_eV": -9.5, "upper_mark_eV": -8.8}}, "states_at_the_fermi_level_per_eV_per_atom": 0.49, "mean_states_per_eV_per_atom_in_ranges_from_the_fermi_level": {"−1.5 to 0 eV": 0.28, "−0.3 to 0 eV": 0.31, "0 to 0.3 eV": 0.56, "0 to 1.5 eV": 0.52}, "shares_at_the_fermi_level_percent": {"Sc 3d": 90, "C 2p": 3, "F 2p": 1, "the rest": 7}, "states_at_the_fermi_level_per_eV_per_atom_of_its_element": {"Sc 3d": 0.78, "C 2p": 0.044, "F 2p": 0.021}}, "structure": {"cell": {"a": 3.322, "c": 33.041}, "sites": [["Sc", "6c", 0, 0, 0.1213], ["Sc", "6c", 0, 0, 0.2852], ["C", "6c", 0, 0, 0.4146], ["F", "3a", 0, 0, 0]], "relaxed_in": "r²SCAN", "starting_structure": "a calculated one from the Alexandria database"}, "ground_state": {"method": "r²SCAN", "program": "our DFT code", "energy_above_hull_meV_per_atom": 30, "magnetic_order": "antiferromagnetic"}, "notes_on_the_results": {"notes": ["Within 1.5 eV of the Fermi level the density of states, per eV and atom and averaged over about 0.1 eV, is highest (0.86) at +1.05 eV. Within 1.5 eV of the Fermi level it is lowest (0.080) at the lower end of that range.", "The remaining notes are on the crystal's structure and ground state.", "Only some starts reach its moments, and DFT often gives such a metal moments that the real one lacks, so this one's may not be real."]}, "run_times": {"this_property": ["Our DFT code, r²SCAN single point with density of states (14 atoms, 12×12×12 k-mesh, 23×23×23 k-mesh for the density of states, spin-polarised): 3.7 min on 16 vCPUs (AMD EPYC)."]}}